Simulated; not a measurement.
{"formula": "In2GaBi2", "space_group": "Ibam", "property": "optical response and colour of a metal", "method": {"name": "r²SCAN+rVV10", "program": "dft", "known_error": "In our tests on 21 metals, its reflectance near 633 nm missed the measured one by 4 percentage points in the median, but by 19 to 28 in copper, TiN and AuAl₂, and in an earlier test by 38 in VN."}, "notes": ["The spectrum is that of independent particles, without local fields or spin–orbit coupling. The free electrons' damping isn't calculated, but taken as 0.1 eV. The transitions between bands are smeared by 0.1 eV, and their lifetimes, which would smooth peaks and dips, are left out.", "A reflectance is a flat surface's at normal incidence, and the colour is that of its mirror reflection in daylight. They and ε are means over polarisations. The film is free-standing and has that mean ε, and the sunlight is AM1.5G. The sphere is far smaller than the wavelength, and a value for a range is a mean over photon energy.", "The lowest plasmon is taken as the first energy at which ε₁ rises through zero with an ε₂ under 2, or under 5 if that zero is sharp. The strongest peak of energy loss can lie far higher. Over 8 eV ε₁ often grazes zero, so the plasmon can be many eV wide, and another zero could have counted. Its energy hasn't been tested against measurement."], "structure": {"cell": {"a": 6.658, "b": 14.649, "c": 5.402}, "sites": [["In", "8j", 0.1357, 0.4124, 0], ["Ga", "4a", 0, 0, 0.25], ["Bi", "8j", 0.183, 0.1881, 0]], "relaxed_in": "r²SCAN+rVV10", "starting_structure": "a calculated one from the Alexandria database"}, "values": {"unscreened_plasma_energy_of_free_electrons_eV": 6.56, "least_unscreened_plasma_energy_over_polarisations_eV": 5.24, "polarisation_of_plasmon_and_onset": "along c", "lowest_plasmon_eV": 12.23, "interband_onset_eV": null, "reflectance_percent": {"450 nm": 82, "550 nm": 82, "633 nm": 82, "650 nm": 82}, "permittivity_at_633_nm": {"ε1": -34, "ε2": 28}, "interband_ε2": {"0.5 eV": 194, "0.75 eV": 108, "1 eV": 85, "1.25 eV": 67, "1.5 eV": 46, "2 eV": 26, "3 eV": 9.8, "5 eV": 2.3}, "plasmonic_quality_−ε1/ε2_at_633_nm": 1.2, "colour_CIELAB": {"L*": 93, "a*": 0, "b*": 0, "C*": 0}, "sunlight_absorbed_by_an_opaque_piece_percent": 17, "daylight_through_a_10_nm_film_percent": 11, "width_of_hyperbolic_range_eV": 0.0, "absorption_of_a_small_sphere_in_water_um2_per_um3": {"400 to 700 nm": 5.7, "700 to 1350 nm": 1.5}, "mean_interband_ε2_from_800_to_2500_nm": 91}, "ground_state": {"method": "r²SCAN+rVV10", "program": "dft", "energy_above_hull_meV_per_atom": 121, "magnetic_order": "none"}, "notes_on_the_results": {"notes": ["The free electrons' plasma energy is 6.56 eV (5.2 along a, 6.6 along b and 7.7 along c). The plasmon is given for light polarised along c, where the crystal conducts best. With the transitions between bands, the lowest plasmon lies at 12.23 eV, where that polarisation's ε₁ rises through zero and ε₂, with the free electrons' part, is 0.34.", "For light polarised along c, the ε₂ of the transitions between bands is already over 1 at 0.3 eV, the lowest energy that is looked at, so no onset is given. A clear window, in which it stays under 1 just above the plasmon, is looked for only where the plasmon lies under 5 eV.", "At 633 nm, depending on the polarisation, it reflects 79% along a, 82% along b and 85% along c, a contrast of 6 points.", "The absorption of a small sphere of it in water has no strong, clear peak between 0.5 and 5 eV, but rises to 70 μm² per μm³ by 5 eV. The sphere's plasmon needs ε₁ near −3.5 and a small ε₂.", "The remaining notes are on the crystal's structure and ground state.", "Started from a learned potential's guess instead, DFT relaxes the crystal into another form, with space group Ibam and 29.25 Å³ per atom, which is 20 meV per atom lower, and which the energy above the hull doesn't count."]}, "run_times": {"this_property": ["r²SCAN+rVV10 single point with independent-particle optics (10 atoms, 240 k-points, 120-point k-mesh for the optics, 145 bands, k·p interpolation between the k-points): 2.1 min on 4 vCPUs (AMD EPYC)."]}}